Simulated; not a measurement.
{"material": "GaP₀.₈₁₂₅Sb₀.₁₈₇₅/Ge on Ge(110)", "family": "junctions between semiconductors of different families", "design": {"substrate": "Ge", "face": "110", "first": "GaP0.8125Sb0.1875", "second": "Ge"}, "junction": "GaP₀.₈₁₂₅Sb₀.₁₈₇₅/Ge on Ge(110)", "substrate": "Ge", "face": "110", "method": "VASP. Each layer is strained to the substrate's lattice and relaxed in r²SCAN+rVV10. Its band edges are HSE06's, plus the shift that spin–orbit coupling gives the valence edge in r²SCAN. A superlattice of the two, relaxed in r²SCAN, lines them up. An alloy's conduction edge is the centre of its lowest unfolded valley. Its valence edge comes from the centre of its cell's three top levels, split again by the standard three-band formula, with its parents' calculated splitting under this strain and the cell's own strength of spin–orbit coupling.", "check_against_measurements": {"summary": "Against 14 measured junctions between families, the barrier for holes missed by 0.38 eV on average and by up to 0.75. Ten have germanium or its tin alloy as one side, six of them from one laboratory, and all ten steps came out too large in size. Only two join a III–V to a II–VI, and both came out about 0.2 eV too small. The other two, with silicon and copper chloride, came out 0.6 eV too small, and silicon-rich layers were left out of these rules after that was seen. Ten were measured on (001), where the offset depends on the interface's make-up, and all were calculated on (110). Barriers for electrons missed by 0.34 on average, their changes were no better than predicting none, and the gaps weren't scored.", "properties": {"barrier for holes": {"bar": "missed, with values 0.38 eV off on average against a bar of 0.34, though its error in a change is 0.17 where predicting no change has 0.49", "least_change_taken_as_resolved": "0.65 eV"}}, "failed": {"barrier for electrons": "an error in a change of 0.34 eV, against a bar of 0.17 and 0.33 for predicting no change"}}, "limits": "The atoms are at rest and the interfaces abrupt. Each layer is taken as coherent and uniform, whether or not it could be grown so. This method's gaps are mostly too small, by up to about 0.3 eV in cubic III–V compounds, 0.5 in cubic II–VI ones and 0.9 in ZnO, so it can close a narrow gap that is really open. Real interfaces between families mix and dope each other, which is left out. Against the centre of the top levels in cells of 256 atoms, in r²SCAN without spin–orbit coupling, an alloy's valence edge was mostly within 0.04 eV, but up to 0.12 too low in alloys of very unlike anions, whose highest, partly localised level lay up to 0.18 above it. The small cell also mixes the valleys, so the conduction edge can lie 0.3 eV above the cell's lowest level, and is then uncertain by about 0.1.", "definition": "A barrier is the step in energy that a carrier meets in passing from the first layer into the second, as the mean of the superlattice's two interfaces. For electrons it is the second layer's conduction edge less the first's, and for holes the first layer's valence edge less the second's.", "barriers_eV": {"HSE06": {"electrons": -0.267, "holes": -0.523}, "HSE06 with spin–orbit coupling": {"electrons": -0.267, "holes": -0.558}}, "alignment_as_calculated": "of type I, with both carriers in the second layer, though its smaller barrier is near enough to zero for the method's error to change the type", "first_layer": {"material": "GaP0.8125Sb0.1875", "cell": "one special quasirandom structure of 32 atoms", "unstrained_a_by_Vegards_law_A": 5.561, "mean_strain_in_plane_percent": 1.6, "strain_along_growth_axis_percent": -0.72, "mean_tensile_stress_in_plane_GPa": 2.9, "mean_bond_lengths_A": {"Ga–P": 2.395, "Ga–Sb": 2.585}, "band_gap_eV": {"HSE06": 1.603, "HSE06 with spin–orbit coupling": 1.542}, "HSE06_valleys_above_conduction_edge_eV": {"L": [0.0, 0.0, 0.25, 0.25], "Γ": [0.08], "Δ": [0.14, 0.14, 0.1], "X": [0.23, 0.23, 0.1]}, "splitting_of_top_two_valence_bands_from_its_parents_under_this_strain_eV": 0.131, "small_cells_own_highest_level_above_the_valence_edge_eV": 0.092, "structure_before_relaxing": {"cell_A": [[7.99, 0.0, 0.0], [0.0, 11.3, 0.0], [0.0, 0.0, 7.79]], "symbols": ["Ga", "P", "Ga", "P", "Ga", "P", "Ga", "P", "Ga", "P", "Ga", "P", "Ga", "P", "Ga", "Sb", "Ga", "P", "Ga", "P", "Ga", "P", "Ga", "Sb", "Ga", "P", "Ga", "P", "Ga", "P", "Ga", "Sb"], "positions_A": [[0.0, 0.0, 0.974], [0.0, 1.412, 2.921], [1.998, 2.825, 2.921], [1.998, 4.238, 0.974], [0.0, 0.0, 4.869], [0.0, 1.412, 6.816], [1.998, 2.825, 6.816], [1.998, 4.238, 4.869], [0.0, 5.65, 0.974], [0.0, 7.062, 2.921], [1.998, 8.475, 2.921], [1.998, 9.888, 0.974], [0.0, 5.65, 4.869], [0.0, 7.062, 6.816], [1.998, 8.475, 6.816], [1.998, 9.888, 4.869], [3.995, 0.0, 0.974], [3.995, 1.412, 2.921], [5.993, 2.825, 2.921], [5.993, 4.238, 0.974], [3.995, 0.0, 4.869], [3.995, 1.412, 6.816], [5.993, 2.825, 6.816], [5.993, 4.238, 4.869], [3.995, 5.65, 0.974], [3.995, 7.062, 2.921], [5.993, 8.475, 2.921], [5.993, 9.888, 0.974], [3.995, 5.65, 4.869], [3.995, 7.062, 6.816], [5.993, 8.475, 6.816], [5.993, 9.888, 4.869]]}, "structure_after_relaxing": {"cell_A": [[7.99, 0.0, 0.0], [0.0, 11.3, 0.0], [0.0, 0.0, 7.808]], "symbols": ["Ga", "P", "Ga", "P", "Ga", "P", "Ga", "P", "Ga", "P", "Ga", "P", "Ga", "P", "Ga", "Sb", "Ga", "P", "Ga", "P", "Ga", "P", "Ga", "Sb", "Ga", "P", "Ga", "P", "Ga", "P", "Ga", "Sb"], "positions_A": [[0.021, -0.046, 0.976], [0.02, 1.457, 2.856], [1.998, 2.859, 2.895], [1.998, 4.25, 0.976], [-0.001, 0.228, 4.88], [0.02, 1.457, 6.903], [1.998, 2.859, 6.865], [1.998, 4.252, 4.88], [0.005, 5.576, 0.976], [0.025, 7.03, 2.863], [1.998, 8.388, 2.776], [1.997, 9.888, 0.976], [0.124, 5.74, 4.88], [0.025, 7.03, 6.897], [1.998, 8.388, 6.984], [1.998, 9.902, 4.88], [3.974, -0.046, 0.976], [3.975, 1.457, 2.856], [5.993, 2.743, 2.778], [5.993, 4.242, 0.976], [3.996, 0.228, 4.88], [3.975, 1.457, 6.903], [5.993, 2.743, 6.982], [5.993, 4.244, 4.88], [3.99, 5.576, 0.976], [3.971, 7.03, 2.863], [5.993, 8.359, 2.803], [5.993, 9.875, 0.976], [3.872, 5.74, 4.88], [3.971, 7.03, 6.897], [5.993, 8.358, 6.957], [5.993, 9.904, 4.88]]}}, "second_layer": {"material": "Ge", "cell": "four atoms", "unstrained_a_by_Vegards_law_A": 5.65, "mean_strain_in_plane_percent": 0.0, "strain_along_growth_axis_percent": -0.0, "mean_tensile_stress_in_plane_GPa": -0.1, "mean_bond_lengths_A": {"Ge–Ge": 2.447}, "band_gap_eV": {"HSE06": 0.812, "HSE06 with spin–orbit coupling": 0.716}, "HSE06_valleys_above_conduction_edge_eV": {"L": [-0.0, -0.0, 0.0, 0.0], "Γ": [0.09], "Δ": [0.24, 0.24, 0.24], "X": [0.44, 0.44, 0.44]}, "r2SCAN_splitting_of_top_two_valence_bands_eV": 0.0, "structure_before_relaxing": {"cell_A": [[3.995, 0.0, 0.0], [0.0, 5.65, 0.0], [0.0, 0.0, 3.995]], "symbols": ["Ge", "Ge", "Ge", "Ge"], "positions_A": [[0.0, 0.0, 0.999], [0.0, 1.412, 2.996], [1.998, 2.825, 2.996], [1.998, 4.238, 0.999]]}, "structure_after_relaxing": {"cell_A": [[3.995, 0.0, 0.0], [0.0, 5.65, 0.0], [0.0, 0.0, 3.995]], "symbols": ["Ge", "Ge", "Ge", "Ge"], "positions_A": [[0.0, 0.0, 0.999], [0.0, 1.412, 2.996], [1.998, 2.825, 2.996], [1.998, 4.238, 0.999]]}}, "superlattice_before_relaxing": {"cell_A": [[7.99, 0.0, 0.0], [0.0, 11.3, 0.0], [0.0, 0.0, 31.596]], "symbols": ["Ga", "P", "Ga", "P", "Ga", "P", "Ga", "P", "Ga", "P", "Ga", "P", "Ga", "P", "Ga", "Sb", "Ga", "P", "Ga", "P", "Ga", "P", "Ga", "Sb", "Ga", "P", "Ga", "P", "Ga", "P", "Ga", "Sb", "Ga", "P", "Ga", "P", "Ga", "P", "Ga", "P", "Ga", "P", "Ga", "P", "Ga", "P", "Ga", "Sb", "Ga", "P", "Ga", "P", "Ga", "P", "Ga", "Sb", "Ga", "P", "Ga", "P", "Ga", "P", "Ga", "Sb", "Ge", "Ge", "Ge", "Ge", "Ge", "Ge", "Ge", "Ge", "Ge", "Ge", "Ge", "Ge", "Ge", "Ge", "Ge", "Ge", "Ge", "Ge", "Ge", "Ge", "Ge", "Ge", "Ge", "Ge", "Ge", "Ge", "Ge", "Ge", "Ge", "Ge", "Ge", "Ge", "Ge", "Ge", "Ge", "Ge", "Ge", "Ge", "Ge", "Ge", "Ge", "Ge", "Ge", "Ge", "Ge", "Ge", "Ge", "Ge", "Ge", "Ge", "Ge", "Ge", "Ge", "Ge", "Ge", "Ge", "Ge", "Ge", "Ge", "Ge", "Ge", "Ge", "Ge", "Ge"], "positions_A": [[0.021, 11.254, 0.976], [0.02, 1.457, 2.856], [1.998, 2.859, 2.895], [1.998, 4.25, 0.976], [7.99, 0.228, 4.88], [0.02, 1.457, 6.903], [1.998, 2.859, 6.865], [1.998, 4.252, 4.88], [0.005, 5.576, 0.976], [0.025, 7.03, 2.863], [1.998, 8.388, 2.776], [1.997, 9.888, 0.976], [0.124, 5.74, 4.88], [0.025, 7.03, 6.897], [1.998, 8.388, 6.984], [1.998, 9.902, 4.88], [3.974, 11.254, 0.976], [3.975, 1.457, 2.856], [5.993, 2.743, 2.778], [5.993, 4.242, 0.976], [3.996, 0.228, 4.88], [3.975, 1.457, 6.903], [5.993, 2.743, 6.982], [5.993, 4.244, 4.88], [3.99, 5.576, 0.976], [3.971, 7.03, 2.863], [5.993, 8.359, 2.803], [5.993, 9.875, 0.976], [3.872, 5.74, 4.88], [3.971, 7.03, 6.897], [5.993, 8.358, 6.957], [5.993, 9.904, 4.88], [0.021, 11.254, 8.784], [0.02, 1.457, 10.664], [1.998, 2.859, 10.703], [1.998, 4.25, 8.784], [7.99, 0.228, 12.688], [0.02, 1.457, 14.711], [1.998, 2.859, 14.673], [1.998, 4.252, 12.688], [0.005, 5.576, 8.784], [0.025, 7.03, 10.671], [1.998, 8.388, 10.584], [1.997, 9.888, 8.784], [0.124, 5.74, 12.688], [0.025, 7.03, 14.705], [1.998, 8.388, 14.792], [1.998, 9.902, 12.688], [3.974, 11.254, 8.784], [3.975, 1.457, 10.664], [5.993, 2.743, 10.586], [5.993, 4.242, 8.784], [3.996, 0.228, 12.688], [3.975, 1.457, 14.711], [5.993, 2.743, 14.79], [5.993, 4.244, 12.688], [3.99, 5.576, 8.784], [3.971, 7.03, 10.671], [5.993, 8.359, 10.611], [5.993, 9.875, 8.784], [3.872, 5.74, 12.688], [3.971, 7.03, 14.705], [5.993, 8.358, 14.765], [5.993, 9.904, 12.688], [7.99, 0.0, 16.615], [7.99, 1.412, 18.612], [1.998, 2.825, 18.612], [1.998, 4.238, 16.615], [7.99, 0.0, 20.61], [7.99, 1.412, 22.607], [1.998, 2.825, 22.607], [1.998, 4.238, 20.61], [7.99, 0.0, 24.605], [7.99, 1.412, 26.602], [1.998, 2.825, 26.602], [1.998, 4.238, 24.605], [7.99, 0.0, 28.6], [7.99, 1.412, 30.598], [1.998, 2.825, 30.598], [1.998, 4.238, 28.6], [7.99, 5.65, 16.615], [7.99, 7.062, 18.612], [1.998, 8.475, 18.612], [1.998, 9.888, 16.615], [7.99, 5.65, 20.61], [7.99, 7.062, 22.607], [1.998, 8.475, 22.607], [1.998, 9.888, 20.61], [7.99, 5.65, 24.605], [7.99, 7.062, 26.602], [1.998, 8.475, 26.602], [1.998, 9.888, 24.605], [7.99, 5.65, 28.6], [7.99, 7.062, 30.598], [1.998, 8.475, 30.598], [1.998, 9.888, 28.6], [3.995, 0.0, 16.615], [3.995, 1.412, 18.612], [5.993, 2.825, 18.612], [5.993, 4.238, 16.615], [3.995, 0.0, 20.61], [3.995, 1.412, 22.607], [5.993, 2.825, 22.607], [5.993, 4.238, 20.61], [3.995, 0.0, 24.605], [3.995, 1.412, 26.602], [5.993, 2.825, 26.602], [5.993, 4.238, 24.605], [3.995, 0.0, 28.6], [3.995, 1.412, 30.598], [5.993, 2.825, 30.598], [5.993, 4.238, 28.6], [3.995, 5.65, 16.615], [3.995, 7.062, 18.612], [5.993, 8.475, 18.612], [5.993, 9.888, 16.615], [3.995, 5.65, 20.61], [3.995, 7.062, 22.607], [5.993, 8.475, 22.607], [5.993, 9.888, 20.61], [3.995, 5.65, 24.605], [3.995, 7.062, 26.602], [5.993, 8.475, 26.602], [5.993, 9.888, 24.605], [3.995, 5.65, 28.6], [3.995, 7.062, 30.598], [5.993, 8.475, 30.598], [5.993, 9.888, 28.6]]}, "superlattice_after_relaxing": {"cell_A": [[7.99, 0.0, 0.0], [0.0, 11.3, 0.0], [0.0, 0.0, 31.596]], "symbols": ["Ga", "P", "Ga", "P", "Ga", "P", "Ga", "P", "Ga", "P", "Ga", "P", "Ga", "P", "Ga", "Sb", "Ga", "P", "Ga", "P", "Ga", "P", "Ga", "Sb", "Ga", "P", "Ga", "P", "Ga", "P", "Ga", "Sb", "Ga", "P", "Ga", "P", "Ga", "P", "Ga", "P", "Ga", "P", "Ga", "P", "Ga", "P", "Ga", "Sb", "Ga", "P", "Ga", "P", "Ga", "P", "Ga", "Sb", "Ga", "P", "Ga", "P", "Ga", "P", "Ga", "Sb", "Ge", "Ge", "Ge", "Ge", "Ge", "Ge", "Ge", "Ge", "Ge", "Ge", "Ge", "Ge", "Ge", "Ge", "Ge", "Ge", "Ge", "Ge", "Ge", "Ge", "Ge", "Ge", "Ge", "Ge", "Ge", "Ge", "Ge", "Ge", "Ge", "Ge", "Ge", "Ge", "Ge", "Ge", "Ge", "Ge", "Ge", "Ge", "Ge", "Ge", "Ge", "Ge", "Ge", "Ge", "Ge", "Ge", "Ge", "Ge", "Ge", "Ge", "Ge", "Ge", "Ge", "Ge", "Ge", "Ge", "Ge", "Ge", "Ge", "Ge", "Ge", "Ge", "Ge", "Ge"], "positions_A": [[0.01, 11.2, 1.005], [0.024, 1.385, 2.882], [1.998, 2.781, 2.894], [1.998, 4.193, 0.982], [7.99, 0.154, 4.889], [0.02, 1.382, 6.904], [1.998, 2.779, 6.85], [1.998, 4.178, 4.874], [0.002, 5.541, 0.972], [0.028, 6.941, 2.884], [1.998, 8.291, 2.728], [1.998, 9.829, 0.94], [0.127, 5.661, 4.891], [0.022, 6.959, 6.894], [1.998, 8.314, 6.948], [1.998, 9.827, 4.832], [3.985, 11.2, 1.005], [3.972, 1.385, 2.882], [5.993, 2.655, 2.731], [5.993, 4.181, 0.93], [3.995, 0.154, 4.889], [3.975, 1.382, 6.904], [5.993, 2.669, 6.949], [5.993, 4.169, 4.836], [3.993, 5.541, 0.972], [3.967, 6.941, 2.884], [5.993, 8.251, 2.774], [5.993, 9.819, 0.987], [3.868, 5.661, 4.891], [3.973, 6.959, 6.894], [5.993, 8.29, 6.927], [5.993, 9.829, 4.84], [0.02, 11.176, 8.773], [0.02, 1.378, 10.648], [1.998, 2.777, 10.664], [1.998, 4.176, 8.758], [7.991, 0.138, 12.665], [0.022, 1.429, 14.653], [1.998, 2.833, 14.629], [1.998, 4.173, 12.626], [0.005, 5.503, 8.773], [0.022, 6.957, 10.656], [1.998, 8.311, 10.563], [1.998, 9.811, 8.756], [0.127, 5.648, 12.66], [0.028, 6.982, 14.656], [1.998, 8.332, 14.803], [1.997, 9.818, 12.674], [3.975, 11.176, 8.773], [3.975, 1.378, 10.648], [5.993, 2.665, 10.562], [5.993, 4.165, 8.757], [3.994, 0.138, 12.665], [3.973, 1.429, 14.653], [5.993, 2.696, 14.8], [5.993, 4.162, 12.669], [3.991, 5.503, 8.773], [3.973, 6.957, 10.656], [5.993, 8.287, 10.584], [5.993, 9.802, 8.756], [3.869, 5.648, 12.66], [3.968, 6.982, 14.656], [5.993, 8.291, 14.761], [5.993, 9.821, 12.668], [8.001, 0.039, 16.583], [7.986, 1.491, 18.584], [1.998, 2.906, 18.614], [1.998, 4.27, 16.591], [7.991, 0.083, 20.602], [7.991, 1.495, 22.607], [1.998, 2.911, 22.626], [1.998, 4.315, 20.617], [7.991, 0.082, 24.612], [7.991, 1.495, 26.613], [1.998, 2.911, 26.642], [1.998, 4.317, 24.633], [7.992, 0.098, 28.618], [7.985, 1.423, 30.674], [1.998, 2.849, 30.633], [1.998, 4.325, 28.655], [7.992, 5.676, 16.624], [7.986, 7.163, 18.593], [1.998, 8.577, 18.663], [1.998, 9.912, 16.632], [7.989, 5.734, 20.596], [7.992, 7.14, 22.608], [1.998, 8.555, 22.642], [1.998, 9.969, 20.655], [7.99, 5.73, 24.612], [7.991, 7.14, 26.613], [1.998, 8.556, 26.63], [1.998, 9.967, 24.635], [7.989, 5.748, 28.623], [7.986, 7.09, 30.668], [1.998, 8.515, 30.586], [1.998, 9.978, 28.622], [3.984, 0.039, 16.583], [3.999, 1.491, 18.584], [5.993, 2.916, 18.661], [5.993, 4.262, 16.642], [3.994, 0.083, 20.602], [3.994, 1.495, 22.607], [5.993, 2.908, 22.641], [5.993, 4.317, 20.65], [3.994, 0.082, 24.612], [3.995, 1.495, 26.613], [5.993, 2.908, 26.63], [5.993, 4.318, 24.634], [3.994, 0.098, 28.618], [4.001, 1.423, 30.674], [5.993, 2.859, 30.587], [5.993, 4.327, 28.624], [3.993, 5.676, 16.624], [3.999, 7.163, 18.593], [5.993, 8.592, 18.644], [5.993, 9.908, 16.587], [3.996, 5.734, 20.596], [3.994, 7.14, 22.608], [5.993, 8.554, 22.637], [5.993, 9.972, 20.648], [3.995, 5.73, 24.612], [3.994, 7.14, 26.613], [5.993, 8.556, 26.635], [5.993, 9.967, 24.635], [3.996, 5.748, 28.623], [3.999, 7.09, 30.668], [5.993, 8.529, 30.607], [5.993, 9.981, 28.63]]}, "run_times": ["r²SCAN+rVV10 relaxation of a strained layer in VASP, 2 runs (4 to 32 atoms): 65 to 1,733 s each on 16 vCPUs (AMD EPYC, Intel Xeon).", "r²SCAN and HSE06 levels of a strained layer in VASP, 2 runs (4 to 32 atoms): 246 to 1,109 s each on 16 vCPUs (AMD EPYC, Intel Xeon).", "r²SCAN levels of a strained layer, without and with spin–orbit coupling, in VASP, 2 runs (4 to 32 atoms): 62 to 843 s each on 16 vCPUs (AMD EPYC, Intel Xeon).", "r²SCAN relaxation of the superlattice in VASP (128 atoms): 1,490 s on 60 vCPUs (Intel Xeon)."]}